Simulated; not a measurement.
{"formula": "Ti7Al6", "space_group": "R-3m", "property": "plasma frequency and Fermi velocity", "method": {"name": "r²SCAN", "program": "The DFT code and BoltzTraP2 26.3.1", "known_error": "In our tests on 28 metals, its plasma frequencies missed the measured ones by 13% in the median and were mostly too high, most of all in the magnets Fe and FeSn, at 1.7 and 2.6 times the measured."}, "notes": ["BoltzTraP2 interpolated the bands from 2128 irreducible k-points. The sums over the Fermi surface are at 300 K, without spin–orbit coupling. The plasma frequency is Drude's, unscreened. All electrons are taken to have one mean free path λ, which isn't calculated. Correlations that make electrons heavier are left out.", "These are the figures of the magnetic order that is given, and can change much with that order.", "The remaining notes are on the crystal's structure and ground state.", "r²SCAN can give a metal moments that are too large, or that the real one lacks, and can choose the wrong order."], "structure": {"cell": {"a": 5.187, "c": 27.519}, "sites": [["Ti", "3a", 0, 0, 0], ["Ti", "6c", 0, 0, 0.1683], ["Ti", "6c", 0, 0, 0.3493], ["Ti", "6c", 0, 0, 0.4576], ["Al", "18h", 0.1652, 0.8348, 0.7457]], "relaxed_in": "r²SCAN", "starting_structure": "a calculated one from the Open Quantum Materials Database"}, "values": {"plasma_frequency_eV": 2.06, "rms_fermi_velocity_1e5_m_per_s": 2.13, "resistivity_times_mean_free_path_1e-16_ohm_m2": 26.8, "lowest_plasma_frequency_eV": 1.6, "highest_plasma_frequency_eV": 2.25, "resistivity_times_mean_free_path_along_best_axis_1e-16_ohm_m2": 22.1, "resistivity_times_mean_free_path_along_worst_axis_1e-16_ohm_m2": 45.9, "spin_polarisation_of_current_percent": -8}, "ground_state": {"method": "r²SCAN", "program": "dft", "energy_above_hull_meV_per_atom": 71, "magnetic_order": "ferrimagnetic"}, "notes_on_the_results": {"notes": ["The plasma frequency is 2.25 eV in the ab plane and 1.60 along c, with a root mean square of 2.06.", "The resistivity times λ is 22.1 × 10⁻¹⁶ Ω m² in the ab plane and 45.9 along c, with a harmonic mean of 26.8.", "The mean plasma frequency is 1.40 eV for the majority spin and 1.51 eV for the minority spin, which add in squares. In these sums the two spins have 0.27 and 0.32 states per eV and atom, with root-mean-square velocities of 2.13 and 2.13 × 10⁵ m/s. With one relaxation time, the current's spin polarisation is 8%, in favour of the minority spin."]}, "run_times": {"this_property": ["r²SCAN single point with band energies, 11 runs (13 atoms, 500 k-points, spin-polarised): from 25 s (bands at 48 k-points) to 70 s (bands at 710 k-points) on 16 vCPUs (Intel Xeon), summing to 8.7 min.", "BoltzTraP2, band interpolation and Boltzmann transport, 5 runs (13 atoms): from 5 s (15 bands, 48 irreducible k-points) to 39 s (16 bands, 2,128 irreducible k-points) on 4 vCPUs (AMD EPYC), summing to 63 s.", "Together these used 2.4 vCPU-hours."]}}